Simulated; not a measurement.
{"material": "Ni(001) on TiO₂(101) (anatase structure)", "family": "metal films on oxides and halides", "design": {"metal": "Ni(001)", "substrate": "anatase(101)"}, "interface": "Ni(001) on TiO₂(101) (anatase structure)", "metal_structure": "fcc", "model": "A clean film on a clean face, at 0 K. It is strained to a common cell with at least six of its atoms to a layer, and never to a smaller one or a multiple of that, even where the two lattices match, so it usually meets the face at many different sites. The work of adhesion is the work to part them, or twice the metal's surface energy if that is less. The contact angle follows from it by the Young–Dupré equation.", "method": "r²SCAN+rVV10 with PAW at 450 eV, in the DFT code. The learned potential PET-MAD searched for the face's reconstruction and the film's placing, and DFT relaxed the lowest that it found, with the ceramic's lower half held and the film's outer layers rigid. There is no dipole correction. Each material's crystal and surface energy, and an insulator's band edges, were calculated once beforehand, and aren't among this design's timed runs.", "check_against_measurements": {"summary": "The work of adhesion was compared with published wetting, mostly read at second hand (Harding 1970, Ogino 1973, Li 1992, Gladkikh 2015, and others). Nearly all is of liquid drops, whose works were divided by 0.78, the median ratio of the liquids' measured tensions to the calculated surface energies. On 46 pairs, changes were 0.73 J/m² off, against 0.84 for predicting none, but changes of substrate alone were no better than predicting none, and Fe, Co and Ni on silica came out about 1 J/m² too low. So the least change is supported only for a change of metal. A single contact angle, fitted to all pairs, does better, at 0.60. Pairs that reacted in the laboratory were left out, though some are allowed here, such as Ti on MgO. The angle was not scored, and the height and the barrier are unchecked. Three pairs that were found later, on Y₂O₃ and BaTiO₃, were missed by 0.4 to 0.6 J/m², and leave those figures nearly as they are. Only 16 of the listed crystals were compared, so the rest are unchecked, as are films of Sb, Bi and compounds.", "properties": {"work of adhesion": {"bar": "missed, with an error in a change of 0.73 J/m² where at most 0.45 was allowed, and 73% of signs right where 80% were needed", "least_change_taken_as_resolved": "0.8 J/m²"}}, "failed": {"a work of adhesion's change between two substrates": "an error in a change of 0.68 J/m², against a bar of 0.45 and 0.60 for predicting no change"}}, "warnings": ["A barrier below about 1 eV may be no barrier at all, since r²SCAN's Fermi level stops near its own conduction edge, which lies up to 0.8 eV below HSE06's.", "The pair was screened for reactions by a potential with no spin, which can miss this metal's.", "There is no Hubbard U, and no spin unless the metal is a magnet, so electrons that pass to the oxide's cations are poorly described."], "work_of_adhesion_J_per_m2": 1.44, "work_to_part_J_per_m2": 1.44, "work_to_part_before_sides_relax_J_per_m2": 2.31, "work_to_part_by_PET_MAD_J_per_m2": 0.96, "given_back_as_sides_relax_J_per_m2": {"film": 0.13, "ceramic": 0.74}, "contact_angle_degrees": 120, "metal_surface_energy_J_per_m2": 2.91, "ceramic_surface_energy_mean_of_both_faces_J_per_m2": 0.91, "first_layer_above_highest_ceramic_atom_angstrom": 1.52, "first_layer_to_nearest_ceramic_atom": {"Ni–O": {"least_angstrom": 1.88, "mean_angstrom": 2.24, "film_atoms": 13, "film_atoms_near_the_least": 9, "near_means_within_angstrom": 0.35}, "Ni–Ti": {"least_angstrom": 2.5, "mean_angstrom": 2.92, "film_atoms": 13, "film_atoms_near_the_least": 6, "near_means_within_angstrom": 0.35}}, "in_the_top_angstrom_of_a_cell_of_the_bare_face": "2 O and 1 Ti", "area_angstrom2": 77.4, "film_principal_strains": [0.0258, -0.0341], "angle_as_laid_between_film_shortest_in_plane_bond_and_face_shortest_repeat_degrees": 9.1, "k_mesh": [5, 2, 1], "electron_barrier_with_HSE06_edges_eV": 0.22, "ceramic_HSE06_gap_on_its_mesh_eV": 3.67, "barrier_range_over_the_middle_atoms_eV": 0.22, "barrier_definition": "The bulk's HSE06 conduction edge, lined up on the electrostatic potential at the slab's middle atoms, less the slab's r²SCAN+rVV10 Fermi level. The range is the span of those atoms' line-ups. That span is between single sites of a thin, relaxed slab, and isn't the mean's error. In 173 test designs the innermost atoms alone moved the mean by at most about 0.25 eV.", "bulk_HSE06_and_r2SCAN_edges_seconds_on_16_CPUs": 140, "structure_relaxed_by_PET_MAD": {"cell_angstrom": [[-4.156, 3.543, 0.0], [-9.377, -10.629, 0.0], [0.0, 0.0, 27.133]], "elements": ["O", "O", "O", "O", "Ti", "Ti", "Ti", "Ti", "O", "O", "O", "O", "O", "O", "O", "O", "Ti", "Ti", "Ti", "Ti", "O", "O", "O", "O", "O", "O", "O", "O", "Ti", "Ti", "Ti", "Ti", "O", "O", "O", "O", "O", "O", "O", "O", "Ti", "Ti", "Ti", "Ti", "O", "O", "O", "O", "O", "O", "O", "O", "Ti", "Ti", "Ti", "Ti", "O", "O", "O", "O", "O", "O", "O", "O", "Ti", "Ti", "Ti", "Ti", "O", "O", "O", "O", "Ni", "Ni", "Ni", "Ni", "Ni", "Ni", "Ni", "Ni", "Ni", "Ni", "Ni", "Ni", "Ni", "Ni", "Ni", "Ni", "Ni", "Ni", "Ni", "Ni", "Ni", "Ni", "Ni", "Ni", "Ni", "Ni", "Ni", "Ni", "Ni", "Ni", "Ni", "Ni", "Ni", "Ni", "Ni", "Ni", "Ni", "Ni", "Ni", "Ni", "Ni", "Ni", "Ni", "Ni", "Ni", "Ni", "Ni", "Ni", "Ni", "Ni", "Ni", "Ni"], "positions_angstrom": [[-8.068, -5.076, 5.5], [-6.762, -1.533, 5.5], [-9.373, -8.618, 5.5], [-5.457, 2.01, 5.5], [-9.578, -4.518, 6.312], [-4.117, -4.518, 6.312], [-10.883, -8.061, 6.312], [-2.812, -0.976, 6.312], [-10.72, -6.11, 6.119], [-9.415, -2.567, 6.119], [-2.648, 0.976, 6.119], [-3.954, -2.567, 6.119], [-7.262, -7.383, 6.902], [-5.957, -3.84, 6.902], [-12.723, -7.383, 6.902], [-4.652, -0.298, 6.902], [-8.262, -9.027, 6.95], [-6.956, -5.484, 6.95], [-4.346, 1.602, 6.95], [-5.651, -1.941, 6.95], [-8.734, -4.829, 7.853], [-7.429, -1.286, 7.853], [-10.04, -8.372, 7.853], [-1.968, -1.286, 7.853], [-12.087, -5.606, 8.957], [-6.627, -5.606, 8.957], [-4.016, 1.48, 8.957], [-5.321, -2.063, 8.957], [-8.311, -4.986, 9.723], [-7.006, -1.443, 9.723], [-9.616, -8.528, 9.723], [-1.545, -1.443, 9.723], [-9.312, -6.629, 9.87], [-8.007, -3.086, 9.87], [-1.241, 0.457, 9.87], [-6.702, 0.457, 9.87], [-10.072, -4.345, 10.394], [-4.6, -4.332, 10.452], [-11.36, -7.888, 10.464], [-3.298, -0.796, 10.431], [-11.073, -5.978, 10.53], [-5.609, -5.982, 10.496], [-3.021, 1.111, 10.52], [-4.316, -2.43, 10.538], [-8.616, -8.931, 11.332], [-7.3, -5.362, 11.309], [-4.69, 1.75, 11.333], [-6.011, -1.78, 11.312], [-10.68, -6.062, 12.514], [-9.383, -2.651, 12.434], [-2.682, 0.926, 12.518], [-3.993, -2.503, 12.543], [-8.25, -8.998, 13.222], [-6.914, -5.513, 13.195], [-4.319, 1.584, 13.258], [-5.717, -1.883, 13.222], [-7.988, -7.115, 13.296], [-6.667, -3.588, 13.295], [-13.472, -7.13, 13.392], [-5.469, 0.062, 13.374], [-8.556, -4.905, 14.331], [-7.451, -1.293, 14.037], [-9.99, -8.372, 13.981], [-2.024, -1.261, 14.332], [-9.731, -6.482, 14.134], [-8.404, -2.954, 14.035], [-1.65, 0.624, 14.099], [-3.062, -2.898, 14.167], [-11.35, -5.765, 14.92], [-5.93, -5.969, 14.728], [-3.338, 1.317, 14.898], [-4.818, -2.161, 14.919], [-10.109, -2.061, 16.49], [-7.794, -2.623, 16.56], [-9.622, 0.345, 16.405], [-12.975, -3.952, 16.524], [-10.715, -4.54, 16.396], [-12.486, -1.502, 16.274], [-13.428, -6.428, 16.537], [-15.279, -3.438, 16.415], [-16.076, -8.425, 16.265], [-13.814, -8.911, 16.431], [-15.683, -5.898, 16.439], [-16.654, -10.843, 16.519], [-18.487, -7.874, 16.358], [-11.04, -0.593, 18.138], [-8.722, -1.127, 18.194], [-6.348, -1.683, 18.184], [-13.842, -2.47, 18.154], [-11.536, -3.015, 18.152], [-9.227, -3.627, 18.146], [-14.356, -4.934, 18.163], [-12.008, -5.476, 18.2], [-17.107, -6.906, 18.14], [-14.808, -7.433, 18.148], [-12.488, -7.94, 18.186], [-17.547, -9.3, 18.14], [-15.232, -9.869, 18.126], [-10.112, -2.089, 19.9], [-7.793, -2.634, 19.9], [-9.629, 0.364, 19.9], [-12.916, -3.996, 19.9], [-10.596, -4.542, 19.9], [-12.432, -1.544, 19.9], [-13.399, -6.449, 19.9], [-15.235, -3.452, 19.9], [-16.202, -8.357, 19.9], [-13.883, -8.902, 19.9], [-15.719, -5.904, 19.9], [-16.686, -10.81, 19.9], [-18.522, -7.812, 19.9], [-11.03, -0.59, 21.633], [-8.711, -1.135, 21.633], [-6.391, -1.68, 21.633], [-13.834, -2.498, 21.633], [-11.514, -3.043, 21.633], [-9.194, -3.588, 21.633], [-14.317, -4.95, 21.633], [-11.998, -5.495, 21.633], [-17.12, -6.858, 21.633], [-14.801, -7.403, 21.633], [-12.481, -7.948, 21.633], [-17.604, -9.311, 21.633], [-15.284, -9.856, 21.633]]}, "structure_relaxed_by_DFT": {"cell_angstrom": [[-4.156, 3.543, 0.0], [-9.377, -10.629, 0.0], [0.0, 0.0, 27.133]], "elements": ["O", "O", "O", "O", "Ti", "Ti", "Ti", "Ti", "O", "O", "O", "O", "O", "O", "O", "O", "Ti", "Ti", "Ti", "Ti", "O", "O", "O", "O", "O", "O", "O", "O", "Ti", "Ti", "Ti", "Ti", "O", "O", "O", "O", "O", "O", "O", "O", "Ti", "Ti", "Ti", "Ti", "O", "O", "O", "O", "O", "O", "O", "O", "Ti", "Ti", "Ti", "Ti", "O", "O", "O", "O", "O", "O", "O", "O", "Ti", "Ti", "Ti", "Ti", "O", "O", "O", "O", "Ni", "Ni", "Ni", "Ni", "Ni", "Ni", "Ni", "Ni", "Ni", "Ni", "Ni", "Ni", "Ni", "Ni", "Ni", "Ni", "Ni", "Ni", "Ni", "Ni", "Ni", "Ni", "Ni", "Ni", "Ni", "Ni", "Ni", "Ni", "Ni", "Ni", "Ni", "Ni", "Ni", "Ni", "Ni", "Ni", "Ni", "Ni", "Ni", "Ni", "Ni", "Ni", "Ni", "Ni", "Ni", "Ni", "Ni", "Ni", "Ni", "Ni", "Ni", "Ni"], "positions_angstrom": [[-8.068, -5.076, 5.5], [-6.762, -1.533, 5.5], [-9.373, -8.618, 5.5], [-5.457, 2.01, 5.5], [-9.578, -4.518, 6.312], [-4.117, -4.518, 6.312], [-10.883, -8.061, 6.312], [-2.812, -0.976, 6.312], [-10.72, -6.11, 6.119], [-9.415, -2.567, 6.119], [-2.648, 0.976, 6.119], [-3.954, -2.567, 6.119], [-7.262, -7.383, 6.902], [-5.957, -3.84, 6.902], [-12.723, -7.383, 6.902], [-4.652, -0.298, 6.902], [-8.262, -9.027, 6.95], [-6.956, -5.484, 6.95], [-4.346, 1.602, 6.95], [-5.651, -1.941, 6.95], [-8.734, -4.829, 7.853], [-7.429, -1.286, 7.853], [-10.04, -8.372, 7.853], [-1.968, -1.286, 7.853], [-12.087, -5.606, 8.957], [-6.627, -5.606, 8.957], [-4.016, 1.48, 8.957], [-5.321, -2.063, 8.957], [-8.311, -4.986, 9.723], [-7.006, -1.443, 9.723], [-9.616, -8.528, 9.723], [-1.545, -1.443, 9.723], [-9.312, -6.629, 9.87], [-8.007, -3.086, 9.87], [-1.241, 0.457, 9.87], [-6.702, 0.457, 9.87], [-10.068, -4.34, 10.412], [-4.606, -4.335, 10.438], [-11.361, -7.891, 10.454], [-3.301, -0.798, 10.42], [-11.066, -5.981, 10.517], [-5.604, -5.978, 10.533], [-3.014, 1.106, 10.519], [-4.309, -2.437, 10.546], [-8.628, -8.955, 11.311], [-7.308, -5.362, 11.33], [-4.699, 1.752, 11.328], [-6.026, -1.795, 11.312], [-10.691, -6.064, 12.469], [-9.376, -2.606, 12.476], [-2.693, 0.908, 12.486], [-4.004, -2.534, 12.505], [-8.266, -9.02, 13.192], [-6.896, -5.566, 13.208], [-4.325, 1.569, 13.244], [-5.736, -1.913, 13.211], [-8.028, -7.137, 13.227], [-6.635, -3.644, 13.404], [-13.467, -7.143, 13.394], [-5.458, 0.046, 13.377], [-8.553, -4.964, 14.303], [-7.467, -1.31, 13.952], [-10.018, -8.383, 13.913], [-2.032, -1.27, 14.279], [-9.733, -6.507, 14.039], [-8.381, -2.997, 14.123], [-1.654, 0.607, 14.042], [-3.057, -2.927, 14.111], [-11.36, -5.77, 14.851], [-6.051, -6.37, 14.782], [-3.32, 1.317, 14.868], [-4.767, -2.092, 14.863], [-10.01, -1.886, 16.395], [-7.723, -2.538, 16.517], [-9.555, 0.419, 16.372], [-12.945, -3.868, 16.529], [-10.674, -4.346, 16.2], [-12.418, -1.44, 16.272], [-13.386, -6.35, 16.491], [-15.214, -3.365, 16.402], [-16.04, -8.369, 16.245], [-13.785, -8.789, 16.426], [-15.639, -5.81, 16.402], [-16.606, -10.763, 16.515], [-18.453, -7.761, 16.334], [-10.982, -0.507, 18.116], [-8.665, -1.047, 18.171], [-6.297, -1.599, 18.154], [-13.795, -2.352, 18.114], [-11.47, -2.918, 18.102], [-9.17, -3.526, 18.099], [-14.303, -4.852, 18.143], [-11.942, -5.354, 18.124], [-17.05, -6.811, 18.119], [-14.746, -7.343, 18.119], [-12.427, -7.84, 18.165], [-17.5, -9.199, 18.111], [-15.187, -9.792, 18.11], [-10.056, -1.997, 19.888], [-7.736, -2.542, 19.888], [-9.572, 0.456, 19.888], [-12.859, -3.904, 19.888], [-10.54, -4.45, 19.888], [-12.376, -1.452, 19.888], [-13.343, -6.357, 19.888], [-15.179, -3.359, 19.888], [-16.146, -8.265, 19.888], [-13.826, -8.81, 19.888], [-15.662, -5.812, 19.888], [-16.629, -10.718, 19.888], [-18.465, -7.72, 19.888], [-10.974, -0.498, 21.622], [-8.654, -1.043, 21.622], [-6.335, -1.588, 21.622], [-13.777, -2.406, 21.622], [-11.458, -2.95, 21.622], [-9.138, -3.496, 21.622], [-14.261, -4.858, 21.622], [-11.941, -5.403, 21.622], [-17.064, -6.766, 21.622], [-14.744, -7.311, 21.622], [-12.425, -7.856, 21.622], [-17.547, -9.219, 21.622], [-15.228, -9.764, 21.622]]}, "run_times": ["search of a film's placings with PET-MAD (124 atoms): 166 s on 16 vCPUs (AMD EPYC).", "r²SCAN+rVV10 relaxation of a slab (124 atoms): 1,084 s on 60 vCPUs (AMD EPYC).", "r²SCAN+rVV10 relaxation of a slab, 4 runs (52 to 72 atoms): 79 to 790 s each on 16 vCPUs (AMD EPYC, Intel Xeon).", "r²SCAN+rVV10 levels of a slab (124 atoms): 146 s on 60 vCPUs (AMD EPYC)."]}